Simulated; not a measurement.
{"formula": "Mg2Mn12P7", "space_group": "P-6", "property": "electric field gradients and quadrupole couplings", "method": {"name": "r²SCAN", "program": "dft", "known_error": "In our tests on 74 crystals, none a known magnet or with a U, 83 quadrupole couplings lay typically 10% from the measured ones, but small ones can be far off, and in four salts with nearly degenerate d orbitals Fe's Mössbauer splittings were mostly 1.6 to 3 times too large."}, "notes": ["The gradients are for atoms at rest. Vzz is the tensor's principal value of largest size. A coupling is the size of eQVzz/h, for the isotope's tabulated quadrupole moment Q (Stone, IAEA, INDC(NDS)-0833, 2021). A site's number counts its element's sites in the structure's order.", "The remaining notes are on the crystal's structure and ground state.", "r²SCAN can give a metal moments that are too large, or that the real one lacks, and can choose the wrong order.", "r²SCAN's large moments on Mn made several metals' volumes over 5% too large in our tests."], "caution": "The crystal's structure or ground state is in some doubt; see the notes after the results.", "values": {"sites": {"Mg1": {"Vzz_1e21_V_per_m2": -0.28, "asymmetry": 0.42, "isotope": "25Mg", "quadrupole_coupling_size_MHz": 1.35, "highest_NQR_line_MHz": 0.393}, "Mg2": {"Vzz_1e21_V_per_m2": 0.41, "asymmetry": 0.74, "isotope": "25Mg", "quadrupole_coupling_size_MHz": 1.99, "highest_NQR_line_MHz": 0.549}, "Mn1": {"Vzz_1e21_V_per_m2": -2.37, "asymmetry": 0.76, "Vzz_axis": "at right angles to c", "isotope": "55Mn", "quadrupole_coupling_size_MHz": 18.9, "highest_NQR_line_MHz": 5.2}, "Mn2": {"Vzz_1e21_V_per_m2": -2.22, "asymmetry": 0.27, "Vzz_axis": "at right angles to c", "isotope": "55Mn", "quadrupole_coupling_size_MHz": 17.7, "highest_NQR_line_MHz": 5.23}, "Mn3": {"Vzz_1e21_V_per_m2": -3.11, "asymmetry": 0.32, "Vzz_axis": "at right angles to c", "isotope": "55Mn", "quadrupole_coupling_size_MHz": 24.8, "highest_NQR_line_MHz": 7.29}, "Mn4": {"Vzz_1e21_V_per_m2": -3.32, "asymmetry": 0.17, "Vzz_axis": "at right angles to c", "isotope": "55Mn", "quadrupole_coupling_size_MHz": 26.5, "highest_NQR_line_MHz": 7.9}, "P1": {"Vzz_1e21_V_per_m2": 3.37, "asymmetry": 0.13}, "P2": {"Vzz_1e21_V_per_m2": -3.29, "asymmetry": 0.42}, "P3": {"Vzz_1e21_V_per_m2": -2.51, "asymmetry": 0.35}}}, "structure": {"cell": {"a": 9.419, "c": 3.634}, "sites": [["Mg", "1a", 0, 0, 0], ["Mg", "1d", "1/3", "2/3", 0.5], ["Mn", "3j", 0.0966, 0.382, 0], ["Mn", "3j", 0.3871, 0.2194, 0], ["Mn", "3k", 0.055, 0.768, 0.5], ["Mn", "3k", 0.5328, 0.1021, 0.5], ["P", "1e", "2/3", "1/3", 0], ["P", "3j", 0.0892, 0.6258, 0], ["P", "3k", 0.2436, 0.0435, 0.5]], "relaxed_in": "r²SCAN", "starting_structure": "a calculated one from the Alexandria database"}, "ground_state": {"method": "r²SCAN", "program": "dft", "energy_above_hull_meV_per_atom": 30, "magnetic_order": "antiferromagnetic"}, "notes_on_the_results": {"notes": ["By Löwdin's projections, Mn1's d orbitals hold 5.96 electrons, and dxy + dx²−y² − (dxz + dyz)/2 − dz² is −0.03, with z along the axis of Vzz; Mn3's d orbitals hold 5.98 electrons, and dxy + dx²−y² − (dxz + dyz)/2 − dz² is −0.07, with z along the axis of Vzz; Mn4's d orbitals hold 5.69 electrons, and dxy + dx²−y² − (dxz + dyz)/2 − dz² is −0.13, with z along the axis of Vzz. These counts move charge from anions to cations, so they compare only between sites with like neighbours, and to about 0.03 electron. A positive imbalance makes Vzz more positive, but uneven p orbitals, which aren't counted, often outweigh it.", "At Mg1, Mg2, P1, P2 and P3, a coarser mesh of k-points may change the gradient by up to a quarter, or by 0.04 × 10²¹ V/m² where it is small.", "The gradients are those of the magnetic state, whose order, uneven filling of the orbitals or slight distortion can give a site a gradient or an asymmetry that the structure's symmetry forbids. Where it makes a site's atoms differ, the largest is given. Vzz runs from −2.37 to −1.07 at Mn1, from −2.22 to −0.87 at Mn2, from −3.11 to −1.99 at Mn3, from −3.32 to −2.60 at Mn4, from −3.29 to −2.81 at P2 and from −2.51 to −2.06 at P3. An NQR line leaves out the hyperfine field of that order, which would split it.", "The remaining notes are on the crystal's structure and ground state.", "A non-collinear magnetic order, of which none was calculated, is likely to be lower.", "In its magnetic order, a distortion strains the crystal by up to 0.4% and shifts atoms by up to 0.05 Å, which is averaged out in the structure that is given."]}, "run_times": {"this_property": ["r²SCAN single point with electric field gradients, 2 runs (42 atoms, spin-polarised): 2.5 min (96 k-points) and 9.8 min (192 k-points) on 16 vCPUs (AMD EPYC).", "r²SCAN single point (42 atoms, 160 k-points, spin-polarised): 4.0 min on 16 vCPUs (AMD EPYC).", "Together these used 4.3 vCPU-hours."]}}